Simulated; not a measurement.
{"formula": "Zr3N2", "space_group": "P-3m1", "property": "plasma frequency and Fermi velocity", "method": {"name": "r²SCAN", "program": "The DFT code and BoltzTraP2 26.3.1", "known_error": "In our tests on 28 metals, its plasma frequencies missed the measured ones by 13% in the median and were mostly too high, most of all in the magnets Fe and FeSn, at 1.7 and 2.6 times the measured."}, "notes": ["BoltzTraP2 interpolated the bands from 303 irreducible k-points. The sums over the Fermi surface are at 300 K, without spin–orbit coupling. The plasma frequency is Drude's, unscreened. All electrons are taken to have one mean free path λ, which isn't calculated. Correlations that make electrons heavier are left out."], "values": {"plasma_frequency_eV": 3.48, "rms_fermi_velocity_1e5_m_per_s": 3.65, "resistivity_times_mean_free_path_1e-16_ohm_m2": 15.6, "lowest_plasma_frequency_eV": 3.4, "highest_plasma_frequency_eV": 3.63, "resistivity_times_mean_free_path_along_best_axis_1e-16_ohm_m2": 14.1, "resistivity_times_mean_free_path_along_worst_axis_1e-16_ohm_m2": 16.5}, "structure": {"cell": {"a": 3.227, "c": 8.03}, "sites": [["Zr", "1a", 0, 0, 0], ["Zr", "2d", "1/3", "2/3", 0.3323], ["N", "2d", "1/3", "2/3", 0.8391]], "relaxed_in": "r²SCAN", "starting_structure": "a calculated one from the Alexandria database"}, "ground_state": {"method": "r²SCAN", "program": "dft", "energy_above_hull_meV_per_atom": 72, "magnetic_order": "none"}, "notes_on_the_results": {"notes": ["The plasma frequency is 3.40 eV in the ab plane and 3.63 along c, with a root mean square of 3.48. On their own k-mesh, these sums have 0.50 states per eV and atom at the Fermi level.", "The resistivity times λ is 16.5 × 10⁻¹⁶ Ω m² in the ab plane and 14.1 along c, with a harmonic mean of 15.6.", "The remaining notes are on the crystal's structure and ground state.", "Another structure of this formula, one built by analogy with a form of Hf₃N₂, in space group R-3m, lies 57 meV per atom below the crystal."]}, "run_times": {"this_property": ["r²SCAN single point with band energies, 3 runs (5 atoms, 576 k-points): from 15 s (bands at 320 k-points) to 23 s (bands at 303 k-points) on 4 vCPUs (AMD EPYC), summing to 57 s.", "BoltzTraP2, band interpolation and Boltzmann transport, 2 runs (5 atoms, 4 bands): 4 s (119 irreducible k-points) and 4 s (303 irreducible k-points) on 4 vCPUs (Intel Xeon).", "Together these used 4.3 vCPU-minutes."]}}